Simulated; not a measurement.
{"formula": "Sc4AuAsSe2", "space_group": "P2/m", "property": "orbital make-up of the electronic states", "method": {"name": "r²SCAN, with Löwdin's projections of the states", "program": "our DFT code", "known_error": "In our tests on 61 crystals, our DFT code and VASP agreed within 0.05 eV on a centre and 1 point on a share nine times in ten, but another choice of orbitals often changes a share by 10 to 60% of itself, and typically moves a centre by 0.1 eV, or by 0.3 for an early metal's d and 0.7 for a metal's p."}, "notes": ["Our DFT code projects the states on free atoms' orbitals, made orthogonal by Löwdin's method, and our own script averages over energy, so counts and shares are approximate.", "A shell's centre is the mean energy of the middle 80% of its filled states, over all its element's atoms, and its marks are the means around their 10% and 90% points. Its count includes its share of the bonds, so a formally empty shell has one too.", "Energies are from the Fermi level, and states are counted down to −12 eV, or −17 for Sc 3d, As 4s, As 4p and Se 4p. A shell may have gaps between its marks, so its centre is a mean and needn't be a level. Weight in a distant band can pull a mark far out, and the centre too.", "Densities of states are of both spins, and are converged to about 5%, except beside narrow peaks and in dips. Those at the Fermi level are averaged over about 0.1 eV, so beside a steep edge they take in its tail.", "The rest of the states lies in shells that aren't named, such as most elements' outer s, or in no orbital, as between the atoms. Most metals' empty p shells aren't projected on, so their neighbours' counts and shares take in part of that weight.", "The d shell of Sc is wide enough to take in part of the neighbours' states, so its weight in the filled states and at the Fermi level can be too high.", "These states are calculated without spin–orbit coupling, which would split Au 5d and Se 4p."], "values": {"filled_shells": {"Sc 3d": {"electrons_per_atom": 1.9, "centre_eV": -2.7, "lower_mark_eV": -7.1, "upper_mark_eV": -0.2}, "Au 5d": {"electrons_per_atom": 9.6, "centre_eV": -5.38, "lower_mark_eV": -5.8, "upper_mark_eV": -4.6}, "As 4s": {"electrons_per_atom": 1.6, "centre_eV": -11.39, "lower_mark_eV": -11.6, "upper_mark_eV": -10.3}, "As 4p": {"electrons_per_atom": 4.1, "centre_eV": -3.17, "lower_mark_eV": -5.2, "upper_mark_eV": -2.3}, "Se 4p": {"electrons_per_atom": 4.8, "centre_eV": -4.72, "lower_mark_eV": -6.1, "upper_mark_eV": -3.4}}, "states_at_the_fermi_level_per_eV_per_atom": 0.57, "mean_states_per_eV_per_atom_in_ranges_from_the_fermi_level": {"−1.5 to 0 eV": 0.33, "−0.3 to 0 eV": 0.56, "0 to 0.3 eV": 0.6, "0 to 1.5 eV": 0.66}, "shares_at_the_fermi_level_percent": {"Sc 3d": 78, "Se 4p": 3, "As 4p": 2, "Au 5d": 1, "the rest": 16}, "states_at_the_fermi_level_per_eV_per_atom_of_its_element": {"Sc 3d": 0.89, "Au 5d": 0.054, "As 4s": 0.004, "As 4p": 0.073, "Se 4p": 0.071}}, "structure": {"cell": {"a": 6.73, "b": 3.826, "c": 6.819, "beta": 108.54}, "sites": [["Sc", "2m", 0.2567, 0, 0.7579], ["Sc", "2n", 0.2526, 0.5, 0.248], ["Au", "1a", 0, 0, 0], ["As", "1e", 0.5, 0.5, 0], ["Se", "1f", 0, 0.5, 0.5], ["Se", "1g", 0.5, 0, 0.5]], "relaxed_in": "r²SCAN", "starting_structure": "a calculated one from the Alexandria database"}, "ground_state": {"method": "r²SCAN", "program": "our DFT code", "energy_above_hull_meV_per_atom": 76, "magnetic_order": "none"}, "notes_on_the_results": {"notes": ["Within 1.5 eV of the Fermi level the density of states, per eV and atom and averaged over about 0.1 eV, is highest (1.12) at the upper end of that range. Unaveraged, it is under 0.002, as in a gap or a very light band, from about −1.58 to −1.38 eV."]}, "run_times": {"this_property": ["Our DFT code, r²SCAN single point with density of states (8 atoms, 324 k-points, 1,870-point k-mesh for the density of states): 31 s on 16 vCPUs (AMD EPYC)."]}}